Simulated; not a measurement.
{"formula": "Rb4U3PuS12", "space_group": "Im-3m", "property": "effective masses", "method": {"name": "r²SCAN+rVV10 without spin–orbit coupling or phonons, as the bare bands' conductivity masses, averaged over each edge's carriers at 300 K", "program": "The DFT code and BoltzTraP2 26.3.1", "known_error": "We have no test on magnets or on bands as narrow as its electrons', whose masses depend strongly on the functional, and whose real carriers often hop as small polarons."}, "notes": ["The distance to the next band is the least at one k-point, among the states within 0.1 eV of the edge.", "The masses are averaged over magnetic domains.", "The moments are held in their order, which a real crystal may have lost at 300 K. Another order, even of nearly the same energy, can halve or double a heavy mass.", "The calculated cell is nearly 8 copies of a smaller one. That folds the bands, so the next band can be the same one, brought from another wavevector.", "In reality an actinide's 5f bands are much changed by spin–orbit coupling and by correlation, which are left out, so the figures for any edge that is made of them are only a rough guide.", "The remaining notes are on the crystal's structure and ground state.", "A partly filled 5f shell has several states in r²SCAN, and a calculation can end in one that is up to 0.1 eV per atom above the lowest, with another gap and another ranking of the magnetic orders.", "The ground state's moments on uranium and plutonium are the spins alone, without the orbital moments that spin–orbit coupling brings. The real moments on uranium and plutonium, and their order, may be quite different, or they may vanish.", "r²SCAN puts the filled 5f levels of uranium and plutonium too high and the empty ones too low, so the real gap may be much wider than r²SCAN's.", "r²SCAN+rVV10 can choose the wrong magnetic order, or give one to a crystal that really has none."], "caution": "Some of these results are doubtful; see the notes after them.", "values": {"electron_mass_mₑ": 8.6, "electron_density_of_states_mass_mₑ": 9.6, "effective_density_of_conduction_states_at_300_K_per_cm3": 7.4e+20, "distance_to_the_next_conduction_band_of_its_spin_eV": 0.0, "hole_mass_mₑ": 0.81, "hole_density_of_states_mass_mₑ": 3.1, "effective_density_of_valence_states_at_300_K_per_cm3": 1.4e+20, "distance_to_the_next_valence_band_of_its_spin_eV": 0.0}, "structure": {"cell": {"a": 10.371}, "sites": [["Rb", "8c", 0.25, 0.25, 0.25], ["U", "6b", 0, 0.5, 0.5], ["Pu", "2a", 0, 0, 0], ["S", "12d", 0.25, 0, 0.5], ["S", "12e", 0.2553, 0, 0]], "relaxed_in": "r²SCAN+rVV10", "starting_structure": "a calculated one from the Alexandria database"}, "ground_state": {"method": "r²SCAN+rVV10", "program": "dft", "energy_above_hull_meV_per_atom": 38, "magnetic_order": "antiferromagnetic"}, "notes_on_the_results": {"notes": ["The gap of these bands, 0.48 eV, is well under HSE06's, 1.02, so their edges may be other states than the real ones, or have other shapes.", "The remaining notes are on the crystal's structure and ground state.", "A distortion to a lower symmetry strains the crystal by up to 0.2% and shifts atoms by up to 0.05 Å, which is averaged out in the structure that is given.", "The ground state's band edges weren't searched for again with spin–orbit coupling, so its gap with that may be too wide."]}, "run_times": {"this_property": ["r²SCAN+rVV10 single point with band energies, 11 runs (40 atoms, 48 k-points, spin-polarised): from 5.5 min (bands at 15 k-points) to 28 min (bands at 132 k-points) on 16 vCPUs, summing to 4.1 h.", "BoltzTraP2, band interpolation and Boltzmann transport (40 atoms, 38 bands, 592 irreducible k-points): 12 s on 4 vCPUs (Intel Xeon).", "Together these used 65 vCPU-hours."]}}